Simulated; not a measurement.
{"formula": "Na3ReF8", "space_group": "I4/mmm", "property": "refractive index and optical absorption", "method": {"name": "r²SCAN by independent particles, moved to HSE06's gap, without excitons, local fields, phonons or spin–orbit coupling", "program": "dft", "known_error": "We have no test on magnets, and in our tests on 54 other crystals with direct gaps over 1.2 eV, it missed the refractive index measured below the gap by 3% on average."}, "notes": ["In a magnet one shift for all transitions is crude, and those within an ion's own shell, which colour many such crystals, are missing. If p, d or f levels of Re form a band edge, spin–orbit coupling mixes them, which can brighten a weak or forbidden transition, though not one that parity forbids.", "Spin–orbit coupling, which is left out, may change the gap and this spectrum.", "The onsets share the error of HSE06's gap. In our one test on a magnet of a 4d or 5d metal HSE06's gap was about 2 eV wider than the measured one, and in 44 magnetic insulators of 3d metals it missed by 0.7 eV on average.", "The remaining notes are on the crystal's structure and ground state.", "With spin–orbit coupling a gap in r²SCAN is usually too narrow, so it needn't be nearer the real one than the gap without.", "The magnetic orders were compared without spin–orbit coupling, which is strong on Re, and can change which is lowest.", "r²SCAN can choose the wrong magnetic order, or give one to a crystal that really has none."], "caution": "The crystal's structure or ground state is in some doubt; see the notes after the results.", "values": {"refractive_index_at_long_wavelengths": 1.55, "electronic_permittivity": 2.41, "refractive_index_at_589_nm": 1.57, "birefringence_at_long_wavelengths": 0.001, "birefringence_at_589_nm": 0.0, "abbe_number": 49, "onset_of_direct_absorption_at_1_per_μm_eV": 3.94, "onset_above_band_gap_eV": 0.03, "onset_of_direct_absorption_at_10_per_μm_eV": 6.51, "direct_absorption_at_589_nm_per_μm": 0, "efficiency_of_an_ideal_solar_cell_0.5_μm_thick_by_direct_absorption_percent": 0.0}, "structure": {"cell": {"a": 5.242, "c": 10.365}, "sites": [["Na", "2a", 0, 0, 0], ["Na", "4d", 0, 0.5, 0.25], ["Re", "2b", 0, 0, 0.5], ["F", "16m", 0.2216, 0.2216, 0.3878]], "relaxed_in": "r²SCAN", "starting_structure": "a calculated one, made by putting other elements into a structure from the Materials Project or the Crystallography Open Database and relaxing it with the learned potential PET-OMat"}, "ground_state": {"method": "r²SCAN", "program": "dft", "energy_above_hull_meV_per_atom": 6, "magnetic_order": "antiferromagnetic"}, "notes_on_the_results": {"notes": ["Every transition is moved up by 1.47 eV, which makes the least direct gap 3.92 eV, as in HSE06. That is also its band gap, to within 0.02 eV.", "The transition across r²SCAN's least direct gap is forbidden or nearly so: its Kane energy 2|p|²/m is under 0.01 eV. No transition at that point up to 3.0 eV higher has a mean Kane energy of 1 eV.", "The polarisations' onsets lie close together: their spread, from where one reaches 1 per μm to where all do, is 0.04 eV.", "Up to 11 eV, the mean ε₂, smoothed by 0.1 eV, has 5 peaks, of which the lowest in energy and the most prominent are 1.0 at 6.7 eV, 3.6 at 8.9 eV, 2.5 at 9.6 eV and 4.9 at 10.4 eV.", "The remaining notes are on the crystal's structure and ground state.", "Without a U, the gap in r²SCAN of a compound with moments on an open d shell can be several times too narrow."]}, "run_times": {"this_property": ["HSE06 single point with band energies (24 atoms, 36 k-points, bands at 3 k-points, spin-polarised): 59 s on 16 vCPUs (Intel Xeon).", "r²SCAN single point with independent-particle optics (24 atoms, 128 k-points, 64-point k-mesh for the optics, 173 bands, k·p interpolation between the k-points, spin-polarised): 75 s on 16 vCPUs (Intel Xeon).", "r²SCAN single point with independent-particle optics (24 atoms, 128 k-points, 1 k-point for the optics, 43 empty bands, spin-polarised): 37 s on 16 vCPUs (Intel Xeon).", "Together these used 46 vCPU-minutes."]}}